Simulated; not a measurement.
{"formula": "Ba2OSe", "space_group": "Pmn2_1", "property": "point defect", "of": {"defect": "N on O's site"}, "method": {"name": "r²SCAN+rVV10 supercell at one k-point, searched from several starting structures in PBEsol, relaxed in VASP, given its energies by single points in our DFT code, corrected for its size, and set against HSE06's band edges", "program": "VASP 6.6.1 for the supercells' structures, with our DFT code for their energies, our DFT code for the band edges and the permittivity, our DFT code for the search for higher spins, and pydefect 0.10.1 for the correction", "known_error": "Twenty-four acceptors' levels were 0.26 eV from measured ones on average, and mostly too deep; formation energies were 0.5 eV off for Schottky and Frenkel pairs, nearly all in halides, and a like calculation of neutral oxygen vacancies was 0.8 eV off. All those tests but the oxygen vacancies' had VASP's energies for the supercells, and not our DFT code's. For those energies the cells weren't relaxed again in our DFT code, which would usually change the energies only slightly. A capture's relaxation and emission peak are more sensitive to that."}, "notes": ["Charges from +3 to −1 were calculated, in a supercell of 48 atoms whose images lie 10.7 Å apart. There, at one mean-value k-point, away from Γ, VASP relaxed 24 defect structures with PBEsol, and then, with r²SCAN+rVV10, the best at each charge that the defect held. A relaxation stops, often at its first step in the second functional, once it is predicted to gain under 4 meV more in the first or 8 meV in the second, and that gain is counted. One that runs out of steps may have up to 50 meV left. The size correction (after Kumagai and Oba) uses a static permittivity of 13 to 22 by axis.", "The remaining notes are on the crystal's structure and ground state.", "The gap in r²SCAN+rVV10 is typically 20 to 30% too narrow, by our tests."], "caution": "Some of these results are doubtful; see the notes after them.", "values": {"host_band_gap_eV": 2.9, "stable_charges": null, "transition_levels": [{"charges": "+3/0", "above_valence_band_eV": null, "below_conduction_band_eV": null}, {"charges": "0/-1", "above_valence_band_eV": null, "below_conduction_band_eV": null}], "formation_energy_with_fermi_level_at_valence_band_top_eV": {"+3": null, "+2": null, "+1": null, "0": 1.03, "-1": 2.36}, "formation_energy_with_fermi_level_in_mid_gap_eV": 0.91, "growth_for_these_energies": {"favours_the_defect": "most", "chemical_potentials_from_elements_at_0_K_eV": {"N": -1.03, "O": -5.2}, "in_equilibrium_with": ["the phases into which the crystal would decompose, in its place", "N₂ gas at 1000 K and 1 bar", "solid BaO from the Materials Project", "solid Ba₁₂N₇ from our own calculations"]}, "unpaired_electrons": {"+3": null, "0": 1, "-1": 0}, "capture_of_a_carrier": {"charge_before": 0, "captures": "electron", "zero_phonon_line_eV": 1.57, "relaxation_energy_eV": 0.63, "mean_phonon_energy_meV": 25, "huang_rhys_factor": null, "classical_barrier_to_nonradiative_capture_eV": null, "emission_peak_if_radiative_eV": 0.94, "emission_width_at_300_K_eV": 0.44}}, "structure": {"cell": {"a": 4.107, "b": 8.483, "c": 6.553}, "sites": [["Ba", "2a", 0, 0.07, 0], ["Ba", "2a", 0, 0.6508, 0.0856], ["O", "2a", 0, 0.1251, 0.6207], ["Se", "2a", 0, 0.6479, 0.5933]], "relaxed_in": "r²SCAN+rVV10", "starting_structure": "a calculated one from the Open Quantum Materials Database"}, "ground_state": {"method": "r²SCAN+rVV10", "program": "our DFT code", "energy_above_hull_meV_per_atom": 104, "magnetic_order": "none"}, "notes_on_the_results": {"notes": ["Aligned by the mean electrostatic potential, HSE06's valence-band top lies 0.37 eV below r²SCAN+rVV10's, and its conduction-band bottom 0.29 eV above r²SCAN+rVV10's, whose gap is 2.24 eV with the supercell's settings. Unless it is said below, a deep level stays put while those edges move, so its depth changes by that edge's shift.", "The formation energies and levels are from single points in our DFT code with r²SCAN+rVV10, at the same k-point, on the structures that VASP relaxed: the perfect cell's and the defect's at charges of +3, +2, +1, 0 and −1. The elements' energies are our DFT code's too, as the chemical potentials are. The structures, the spins, the orbitals that decide which states count and the relaxation that follows a capture are VASP's. So are r²SCAN's own gap and band edges above.", "At a charge of −1, it has 5 Ba at 2.56 to 2.76 Å, where O had 5 Ba at 2.53 to 2.81 Å. At a charge of 0, with one unpaired electron and 83% of the atoms' spin on one N, it has 5 Ba at 2.70 to 2.94 Å, where O had 5 Ba at 2.53 to 2.81 Å. At a charge of +3, with two unpaired electrons and 93% of the atoms' spin on one N and one O, it has 1 O at 1.28 Å and 2 Ba at 2.90 to 2.97 Å, where O had 5 Ba at 2.53 to 2.81 Å (of which 3 Ba are now 3.02 to 3.20 Å away), and one O atom has moved 3.1 Å towards the defect's site.", "These energies put the crystal 104 meV per atom above its competing phases of other formulas, so it is taken as level with them, which narrows the chemical potentials' range or fixes them.", "Where a closed shell's last filled and first empty orbitals lay close in energy and were at least partly localised, our DFT code relaxed it in r²SCAN+rVV10 both without spin and as a triplet. For the charge of +3, where they lay 0.11 eV apart, the triplet was then relaxed in VASP too, and there it lies 0.95 eV lower than the closed shell, and so takes its place. No state with opposed spins and no net moment was sought.", "At a charge of 0 the defect can capture an electron from the conduction-band bottom, which frees 1.57 eV. The atoms then move, by 4.1 amu^½ Å in mass-weighted distance, and give 0.63 eV to phonons, so the emission peaks at 0.94 eV. Of that relaxation, 0.26 eV is the correction for the cell's size, mostly for the ions' polarisation beyond it. The motion and its forces are only those within the cell. By the forces that set off that motion, the phonons' mean energy is 25 meV. That makes the band 0.29 eV wide at half its height in the cold, and 0.44 eV at 300 K. The classical barrier to capture and the Huang–Rhys factor are too sensitive to the small forces that were left on the initial structure to be given. Any error in HSE06's gap passes into these energies. Stiff modes rule the phonons' mean energy, so a Huang–Rhys factor made from it would be a lower bound. In our tests in GaN, this method's emission peaks were 0.15 to 0.9 eV too low.", "This method gives each carrier all of its band edge's move from r²SCAN to HSE06, or none of it, though a carrier may really take a part. Carriers that several atoms near the defect share are given none, which may leave the calculated state too low at a charge of +3 and +1. That leaves the list of stable charges and the level (+3/0) unsettled.", "N₂ and O₂ are taken as no richer than at 1000 K and 1 bar, and all else is at 0 K. With the Fermi level near enough to the valence-band top, or less than 0.54 eV below the conduction-band bottom, its energy is below zero, so it would form until it had pushed the Fermi level back. No growth is in equilibrium with so unstable a crystal. Its own atoms' chemical potentials are on average 0.10 eV higher than those that are used, and one element's may be many times that, which would shift the formation energies, but not the levels.", "Each charge's spin was chosen at a k-point that splits degenerate levels, and in PBEsol unless another came close there or a triplet was run as above, so a higher one may be the true one. Only the nearest neighbours are listed, so longer bonds may be left out. HSE06 often makes so wide a gap too narrow, by a few tenths of an eV or, in the widest, by over 2 eV, so levels may lie further from one edge or both than is given, and one just inside the true gap may be missed. The edges' error also passes into the formation energies of charged states, and of those with a shallow or localised carrier.", "With two or more holes, this defect may have a lower structure than the search found, since the atoms around it can then bond or move in more ways than were tried. So the values that this is likeliest to change aren't given, and the others are for the structures that were found.", "The remaining notes are on the crystal's structure and ground state.", "Another structure of this formula, one built by analogy with a form of Ba₂OTe, in space group P4/nmm, lies 75 meV per atom below the crystal."]}, "run_times": {"this_property": ["Our DFT code, r²SCAN single point, 2 runs (8 atoms): 15 s (54 k-points) and 27 s (168 k-points) on 4 vCPUs (Intel Xeon).", "Our DFT code, r²SCAN single point with band energies, 3 runs (8 atoms): from 15 s (54 k-points, bands at 4 k-points) to 45 s (54 k-points, bands at 84 k-points) on 4 vCPUs (Intel Xeon), summing to 77 s.", "Our DFT code, HSE06 single point with band energies (8 atoms, 54 k-points, bands at 4 k-points): 80 s on 16 vCPUs (Intel Xeon).", "Our DFT code, r²SCAN DFPT Γ-point phonons, permittivity and Born charges with their ground state (8 atoms, 72 k-points, further k-points of its own for the field's response): 55 s on 16 vCPUs (Intel Xeon).", "pydefect, finite-size charge corrections, 30 runs: 1 to 3 s each on 4 vCPUs, summing to 61 s.", "Our DFT code, r²SCAN+rVV10 relaxation of a supercell's atoms, to compare its spins, 2 runs (48 atoms, 1 k-point): 4.5 min (4 steps) and 10 min (spin-polarised, 5 steps) on 4 vCPUs (Intel Xeon).", "Our DFT code, r²SCAN+rVV10 single point, 6 runs (48 atoms, 1 k-point): from 37 s to 2.7 min (both of those: spin-polarised, charged cell) on 4 vCPUs (Intel Xeon), summing to 9.3 min.", "Our DFT code, r²SCAN+rVV10 single point with band energies (8 atoms, 108 k-points, bands at 4 k-points): 32 s on 4 vCPUs (Intel Xeon).", "Its runs, timed or not, include those on the perfect crystal, and any on an element, but not those behind its hull of competing phases."]}}